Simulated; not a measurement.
{"property": "binding of a point defect to a dislocation", "host": "GaN", "host_structure": "wurtzite", "dislocation": "threading mixed (a+c) dislocation", "burgers_vector": "1/3⟨11-23⟩, 6.08 Å long", "line": "[0001]", "glide_plane": "{1-100}", "form": "a bonding from a further search, split or spread over 8 Å", "defect": "S in place of N", "series": ["Substitutes for N, and its vacancy, at the threading mixed (a+c) dislocation in GaN, by defect", "S in place of N at the dislocations of GaN, by dislocation"], "definition": "The defect's energy in the perfect crystal less that at its best place found at the core, each over the same cell without it, so that a positive value means attraction. The defect is defined by the atoms added and removed, and may take any shape. The main value has the Fermi level at the middle of each method's own gap, and on each side the charge that HSE06 makes stable there, among those found. The cores' own bands keep their filling.", "cell": "A periodic cell of 672 atoms, 10.4 Å long along the line, has two straight dislocations of opposite sign. Each lies 17 Å from the nearest other, and the cell was strained to cancel its mean stress, except along the line. One dislocation takes the defect.", "method": "Plane-wave PAW DFT in our DFT code, at 0 K, with no vibrations or spin–orbit coupling. Every run has a cutoff of 330 eV (the middle of its fade, and below the program's default for many elements) and Gaussian smearing of 0.01 eV. r²SCAN relaxed the structures, at its own lattice. The values in HSE06 and a dielectric-dependent r²SCAN hybrid (18.4% exact exchange, which is 1/ε∞ in r²SCAN) are single points on those. Each supercell's energy follows our DFT code's search for lower electronic states, magnetic ones included. The reference is a perfect supercell of 672 atoms with the same length along the line. Forces are under 0.02 eV/Å, at the k-point (¼, ¼, ¼). Charged cells have Kumagai and Oba's correction, with r²SCAN's static permittivity (a mean of 9.9), and the two cells are aligned by the potential at the atoms farthest from the cores. A charge counts only where our own test finds its carriers bound to the defect, and not spread through the cell or along a core. A carrier that only a hybrid's own relaxation would trap is missed.", "search": "At the core the learned potential PET-MAD made 64 relaxations, from unlike sites and from random leaps. At each charge of the main search another learned potential relaxed 44 starts. DFT relaxed 15 structures: the lowest of those and some sites picked for their strain or bonding, and at other charges its own lowest and some with a bond opened. The perfect crystal was searched likewise, with 3 in DFT.", "known_errors": "This kind of calculation missed its small check against measurements. In Si, r²SCAN binds neutral O 44% and neutral B 90% more strongly than measured, and neutral Au 53% more weakly, though measurements average over sites. A weaker check of sites, mostly against images of nitride alloys, passed with 9 of 10: in eight cases in GaN, AlN and diamond (four from one experiment) r²SCAN puts the solute on the observed side of the core, as its size alone would, and in GaN it picks the dislocation that gathers more Al, but not the one that gathers more Mg. Binding energies in other hosts, and the charge levels, are unchecked. In 15 repeats, a cell with 1.8 times the atoms changed r²SCAN's binding by 0.025 eV (3%) on average, and by up to 0.08 eV (20%) for a charged dopant in GaAs. In 5, a longer line changed it by 0.016 eV (1%) on average. In 29 random cases, two searches from different seeds, one twice as wide and neither with exchanges of atoms, gave main values within 0.05 eV in 25. For a vacancy and an interstitial in SiC they differed by 0.6 and 0.7 eV (19 and 66%). In 6 cases the energy at some charge differed by over 0.1 eV, so the other charges and the levels are less sure. On 67 bindings in 14 semiconductors, r²SCAN in VASP differed by 0.024 eV (2%) on average, and at most by 0.18 eV (43%), for Cu in InP. That leaves out five in which VASP ended in another spin state, and those in which it gave no value. In 58 tests of r²SCAN, PBEsol and RPBE on small cells, these settings gave forces within 0.5% of those at 600 eV with the default cores.", "charge": {"at_the_core": 1, "in_the_perfect_crystal": 1}, "binding_energy_eV": {"r²SCAN": 1.92, "HSE06": 1.99, "dielectric-dependent r²SCAN hybrid": 2.1}, "by_charge": {"+2": {"r²SCAN at the core": "leaves holes in a band", "r²SCAN in the perfect crystal": "not calculated"}, "+1": {"r²SCAN at the core": "4 Ga at 2.32–2.56 Å, 0.0 μB", "r²SCAN in the perfect crystal": "4 Ga at 2.26–2.27 Å, 0.0 μB", "binding_eV": {"r²SCAN": 1.92, "HSE06": 1.99}}, "0": {"r²SCAN at the core": "3 Ga at 2.30–2.50 Å, 1.0 μB", "r²SCAN in the perfect crystal": "leaves electrons in a band"}, "−1": {"r²SCAN at the core": "3 Ga at 2.28–2.53 Å, 0.0 μB", "r²SCAN in the perfect crystal": "leaves electrons in a band"}, "−3": {"r²SCAN at the core": "leaves electrons in a band", "r²SCAN in the perfect crystal": "not calculated"}}, "charge_levels": {"about": "Transitions between the charges that count, in eV above the perfect crystal's valence edge, so with no shallow, hydrogen-like ones. HSE06 has only the charges that r²SCAN makes stable, or nearly so, in or near its gap, at the core or in the crystal. The core's are given only within the window in which the clean core stays neutral, as judged by the clean array's bands and by opening or forming a bond to trap two carriers, with like trials of one.", "r²SCAN": {"crystal's_gap": 2.37, "in_the_perfect_crystal": "none found", "at_the_core": {"+1/0": 1.48}}, "HSE06": {"crystal's_gap": 3.21, "in_the_perfect_crystal": "none found", "at_the_core": {"+1/−1": 2.07}}}, "by_place": {"about": "r²SCAN's binding at each unlike place that it relaxed, with the charge +1 there and in the perfect crystal.", "columns": ["x from the core's middle (Å)", "y", "the clean site's volume (% over the crystal's)", "nearest atoms", "binding (eV)"], "rows": [[0.4, -3.8, 15.9, "4 Ga at 2.32–2.56 Å", 1.92], [-1.2, -3.1, 12.2, "4 Ga + 1 N at 2.28–2.80 Å", 1.62], [2.1, -3.0, 6.4, "4 Ga at 2.28–2.42 Å", 1.16], [-9.2, 9.7, 0.0, "4 Ga at 2.26–2.27 Å", 0.03, "between the dislocations"], [-1.2, 5.2, -7.5, "4 Ga at 2.23–2.33 Å", -0.31]]}, "structures_in_r²SCAN": {"about": "Of the main states. Atoms are given in Å from the guest, with z along the line, and at the core y normal to {1-100}. The crystal's nearest neighbours are 1.95 Å apart. A Löwdin charge depends on its basis, and suits only a comparison of the two places.", "clean_core": {"period_ang": 5.18, "in_5.18_ang_of_line": {"rings_of_3_4_5_or_7_atoms": {"4": 2}, "atoms_without_their_four_usual_neighbours": {"Ga bonded to 3 N": 2, "N bonded to 3 Ga": 2}}, "shortest_and_longest_bonds_ang": {"Ga–N": [1.84, 2.31]}, "least_and_greatest_bond_angle_deg": [81, 143]}, "at_the_core": {"ang_from_the_core's_middle": 3.8, "side": "away from the extra half-plane (stretched)", "clean_site's_Voronoi_volume_percent_over_the_crystal's": 15.9, "clean_site's_neighbours": {"Ga": 4}, "electron's_potential_energy_at_the_clean_site_over_the_far_atoms'_eV": -0.11, "nearest_atoms": "4 Ga at 2.32–2.56 Å", "ang_off_its_site": 0.13, "host_atoms_that_moved_over_0.3_bonds": 0, "Lowdin_charge_e": -0.14, "moment_added_to_the_cell_muB": 0.0, "charge_correction_eV": 0.04, "atoms": ["S 0.00 0.00 0.00", "Ga -0.06 -2.23 0.62", "Ga -0.11 -0.08 -2.35", "Ga -2.22 0.93 -0.02", "Ga 2.07 0.85 1.25", "N 1.79 0.74 -2.16", "N -2.09 0.84 1.86", "N 0.05 -2.08 2.58", "N -0.02 -2.02 -2.67", "Ga 0.31 -0.31 3.35", "N -1.63 -3.04 -0.24", "N 1.62 -3.07 0.15", "N 3.43 -0.25 0.49"]}, "in_the_perfect_crystal": {"nearest_atoms": "4 Ga at 2.26–2.27 Å", "ang_off_its_site": 0.01, "host_atoms_that_moved_over_0.3_bonds": 0, "Lowdin_charge_e": -0.09, "moment_added_to_the_cell_muB": 0.0, "charge_correction_eV": 0.05, "atoms": ["S 0.00 0.00 0.00", "Ga -1.84 1.06 0.75", "Ga 1.84 1.06 0.75", "Ga 0.00 -2.13 0.75", "Ga 0.00 0.00 -2.27", "Ga 0.00 0.00 3.23", "N -1.62 0.94 -2.63", "N 1.62 0.94 -2.63", "N 0.00 -1.88 -2.63", "N -3.24 0.00 0.01", "N -1.63 2.81 0.01", "N 3.25 0.00 0.01", "N 1.62 -2.81 0.01", "N 1.63 2.81 0.01", "N -1.62 -2.81 0.01", "N 1.62 0.94 2.65", "N 0.00 -1.87 2.65", "N -1.62 0.94 2.65"]}}, "run_times": ["r²SCAN relaxation of the host alone in the dipole's cell, with a search for lower electronic states, in our DFT code (672 atoms): 1,044 s on 32 vCPUs (AMD EPYC).", "a search of a defect's sites and shapes, with the learned potential PET-MAD, 2 runs (672 atoms): 212 to 395 s each on 16 vCPUs (AMD EPYC).", "r²SCAN relaxation of the defect in the dipole's cell, with a search for lower electronic states, in our DFT code, 12 runs (672 atoms): 982 to 4,776 s each on 32 vCPUs (AMD EPYC, Intel Xeon).", "relaxations with a learned potential, and not DFT, 8 runs (672 atoms): 5 to 30 s each on one shared H100.", "r²SCAN relaxation of the defect in the dipole's cell, with a search for lower electronic states, in our DFT code, 3 runs (672 atoms): 47 to 90 s each on one H100.", "r²SCAN relaxation of the host after the guest has left, in the dipole's cell, with a search for lower electronic states, in our DFT code, 3 runs (672 atoms): 1,127 to 1,773 s each on 32 vCPUs (AMD EPYC, Intel Xeon).", "r²SCAN relaxation of the host after the guest has left, in the dipole's cell, with a search for lower electronic states, in our DFT code, 3 runs (672 atoms): 41 to 46 s each on one H100.", "HSE06 single point of the defect in the dipole's cell, with a search for lower electronic states, in our DFT code, 3 runs (672 atoms): 79 to 96 s each on one H200.", "HSE06 single point of the host alone in the dipole's cell, with a search for lower electronic states, in our DFT code (672 atoms): 86 s on one H100.", "r²SCAN relaxation of carriers that the clean core traps, in the dipole's cell, with a search for lower electronic states, in our DFT code, 10 runs (672 atoms): 954 to 6,471 s each on 32 vCPUs (AMD EPYC, Intel Xeon).", "HSE06 single point of carriers that the clean core traps, in the dipole's cell, with a search for lower electronic states, in our DFT code, which lacked memory, which ended unfinished: 1,293 s on 60 vCPUs (Intel Xeon).", "HSE06 single point of carriers that the clean core traps, in the dipole's cell, with a search for lower electronic states, in our DFT code (672 atoms): 4,823 s on 32 vCPUs (Intel Xeon).", "dielectric-dependent r²SCAN hybrid single point of the defect in the dipole's cell, with a search for lower electronic states, in our DFT code (672 atoms): 100 s on one H200.", "dielectric-dependent r²SCAN hybrid single point of the host alone in the dipole's cell, with a search for lower electronic states, in our DFT code (672 atoms): 103 s on one H200.", "r²SCAN relaxation of the host alone in the perfect supercell, with a search for lower electronic states, in our DFT code (672 atoms): 531 s on 32 vCPUs (AMD EPYC).", "r²SCAN relaxation of the defect in the perfect supercell, with a search for lower electronic states, in our DFT code, 3 runs (672 atoms): 1,334 to 1,501 s each on 32 vCPUs (AMD EPYC, Intel Xeon).", "HSE06 single point of the defect in the perfect supercell, with a search for lower electronic states, in our DFT code (672 atoms): 119 s on one H200.", "HSE06 single point of the host alone in the perfect supercell, with a search for lower electronic states, in our DFT code (672 atoms): 81 s on one H100.", "dielectric-dependent r²SCAN hybrid single point of the defect in the perfect supercell, with a search for lower electronic states, in our DFT code (672 atoms): 106 s on one H200.", "dielectric-dependent r²SCAN hybrid single point of the host alone in the perfect supercell, with a search for lower electronic states, in our DFT code (672 atoms): 99 s on one H200."]}